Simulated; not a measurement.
{"reaction": "[MoO(OH)₄]⁻ + HF ⇌ [MoOF(OH)₃(H₂O)]⁻", "what": "Exchange of hydroxide, oxide or water for HF, to give Mo(V) with 1 × fluoride, at a net charge of −1", "ligand": {"name": "fluoride", "as_a_neutral_molecule": "HF", "SMILES_without_its_movable_protons,_and_with_its_donors_numbered": "[F-:1]"}, "about": "An equilibrium in water at 25 °C and infinite dilution, of the sort that decides what wet etches, cleans and polishes dissolve and keep in solution. A complex here has one central atom, and is given in its lowest form found, with whatever number of bound waters that has. Ions and ligands are crossed to fill series, so many of these species would really precipitate, polymerise or react further, or form too slowly to be seen, and none of that is considered.", "series": ["Exchange of hydroxide, oxide or water for HF, to give M(V) with 1 × fluoride, at a net charge of −1", "Exchange of hydroxide, oxide or water for L, with a charge of 0, to give Mo(V) with 1 × L, at a net charge of −1", "Exchange of hydroxide, oxide or water for HF, to give Mo(V) with n × fluoride, at a net charge of −1", "Exchange of hydroxide, oxide or water for HF, to give Mo(V) with 1 × fluoride, at a net charge of q"], "method": {"solvent": "There are two models of the water, both inside a continuum. The fuller one gives each solute 12 explicit outer waters, beyond any that are bound to its centre. The other has no outer waters. The continuum has no hydrogen bonds, and hydrates small or highly charged ions too weakly, so without outer waters a reaction that neutralises charge is often too favourable by many powers of ten.", "structures": "The learned potential OrbMol-v2, with a cheap continuum and corrections from DFT, searched the number of bound waters, the donors, the protons' places, the shape and the conformation. The lowest forms were then relaxed in B3LYP-D4 by PySCF, in C-PCM water with SMD's radii, with def2-SVP on H to F, def2-TZVP on heavier atoms (less the main groups' f functions), and diffuse functions on N, chalcogens and halogens. They were ranked by their free energy in ωB97M-V, the main method, less 8 kJ/mol for each bound water, which is our estimate of its gain from outer waters. The lowest was given outer waters, as were any close second and any likely form with one or two more bound waters, which may last only among outer ones. The lowest of those was then taken, by that method and the potential's vibrations, or by DFT's own where those were in doubt. It's used in every method. The model with no outer waters uses the form from which that cluster was begun, which needn't be its own lowest. Except under its clusters, a species is described below as it is with no outer waters.", "outer_waters": "The learned potential searched about 250 arrangements of the outer waters on that form, and B3LYP-D4 relaxed the whole of the likeliest cluster in which the solute keeps its protons and ligands. Its vibrations are from one-sided differences of DFT's forces, less the potential's estimate of their anharmonic error. A solute X has the chemical potential of X(H₂O)₁₂, less that of (H₂O)₁₂ at a twelfth of the liquid's concentration. One minimum so stands for the liquid's many arrangements. Bound waters may come off as it relaxes, which leaves more than 12 outer ones, and those further ones are subtracted at water's own chemical potential. The solute's conformation isn't searched again among the waters, so it may keep an inner hydrogen bond that they would really open. A free ligand, or an ion with only water's ligands, usually has the mean of two or three independent searches. Any CCSD(T) value with outer waters is ωB97M-V's, plus what CCSD(T) changes in the reaction without them, in which each proton is for this counted as H₃O⁺ less H₂O. There is none if a species has another form among the waters.", "free_energies": "All methods share the terms for nuclear motion: a rigid rotor with B3LYP-D4's unscaled harmonic vibrations, from differences of its forces, with Grimme's free-rotor entropy for modes under about 100 cm⁻¹. Small imaginary wavenumbers, which waters' nearly free turns often give, count as real. The terms include the spin's multiplicity and the symmetry number, which for a complex and its clusters is that of its donors on the nearest ideal polyhedron, halved if it's chiral and its ligand isn't. A linear complex has the whole molecule's, if that is larger. Other forms, conformers and orbital degeneracy aren't counted. Solutes are at 1 mol/L, and water is the pure liquid.", "stand_ins": "So it searched again, with a closed-shell element standing in for the centre, for the forms and outer waters of [MoO(OH)₄]⁻, and for the forms and outer waters of [MoOF(OH)₃(H₂O)]⁻. DFT relaxed both results with the real element, and the second was taken if it was clearly lower or a new form.", "energies": "Final energies are single points by PySCF, in the def2-TZVPD basis with density fitting, in SMD's continuum of water at 25 °C, with SMD18's radii for Br and I and at least 2 Å for each metal. Elements past Kr have def2's scalar-relativistic core potentials, and there is no other relativity, no spin–orbit coupling and no counterpoise correction. The second continuum is C-PCM, with 1.2 times the van der Waals radii (1.32 Å for H, and at least 2.4 Å for metals) and no surface tensions. The values in a vacuum are on the same structures. There most ions with two or more negative charges don't bind their last electrons, which only the basis holds in. Open shells are unrestricted. Several fillings of the centre's open shell were tried where its levels lie close.", "water": "With outer waters, a water molecule's chemical potential is the step from (H₂O)₁₂ to (H₂O)₁₃, by the means of about 16 searches of each. Without them, it's that of one molecule in the continuum, at 55.34 mol/L.", "properties": "Charges, spins and Wiberg's bond orders are of ωB97M-V's orbitals in SMD, in intrinsic atomic orbitals that are built on the free atoms' Hartree–Fock orbitals. The frontier levels are that calculation's too, where the lowest empty one is often a diffuse state, and the dipole is about the centre of mass.", "tests": "Of 464 species that were searched again with twice the starts, 13 came out over 14 kJ/mol lower with outer waters, which is 2.5 powers of ten in a constant, and 13 as much higher. The largest fall was 25 kJ/mol. Of 925 searches of outer waters on ions that had several, 1 ended over 25 kJ/mol above their middle one, or the lower of two. Such a stray is left out, but wouldn't be noticed in a complex with a ligand, which nearly always has only one. In 189 reactions with no outer waters, ωB97M-V/def2-QZVPPD was 2.9 kJ/mol from the main method on average (4.2% of their free energies' mean size). In 189 reactions with no outer waters, ωB97M-V by Psi4 was 0.9 kJ/mol from the main method on average (1.3% of their free energies' mean size).", "runs": "The runs below include those on rival forms, whose warnings needn't apply to the forms that are used."}, "results": [{"model": "with 12 outer waters", "equation": "[MoO(OH)₄]⁻ + HF ⇌ [MoOF(OH)₃(H₂O)]⁻", "known_error": "We found too few measured constants of this sort to check it. As a rough guide, this is the check of our binding constants. Against 553 binding constants that were measured, or follow from measured constants, ωB97M-V's values with 12 outer waters were 2.5 powers of ten off on average (50% of their mean size), with a mean error of +1.8.", "scatter": "Independent searches of one solute's outer waters scatter by about 6 kJ/mol, which here is a standard deviation of about 1.3 in the value.", "log₁₀ K of exchange": {"ωB97M-V": 4.5, "PBE0-D3(BJ)": 1.4, "r²SCAN-D4": 2.0}, "agreement": "The 3 methods agree in sign, and span 3.1, or 69% of ωB97M-V's value. They share the structures and the model of the water, whose errors aren't in that spread."}, {"model": "with no outer waters", "equation": "[MoO(OH)₄]⁻ + HF ⇌ [MoOF(OH)₃(H₂O)]⁻", "known_error": "We found too few measured constants of this sort to check it. As a rough guide, this is the check of our binding constants. Against 553 binding constants that were measured, or follow from measured constants, ωB97M-V's values with no outer waters were 9.3 powers of ten off on average (185% of their mean size), with a mean error of +9.3.", "log₁₀ K of exchange": {"ωB97M-V": 5.7, "PBE0-D3(BJ)": 4.4, "r²SCAN-D4": 5.8, "LC-ωPBE-D3(BJ)": 5.4}, "agreement": "The 4 methods agree in sign, and span 1.4, or 25% of ωB97M-V's value. They share the structures and the model of the water, whose errors aren't in that spread.", "in_another_continuum": {"ωB97M-V in C-PCM": 5.5}}], "free_energy's_parts_kJ_per_mol": {"ωB97M-V energy in a vacuum": -26.4, "ωB97M-V SMD solvation": -35.6, "B3LYP-D4 nuclear motion, with spin and symmetry": 29.5, "total with no outer waters": -32.5, "ωB97M-V change to the model with outer waters": 6.9, "total with 12 outer waters": -25.6}, "species": [{"species": "[MoO(OH)₄]⁻", "spin": "doublet", "spins_tried": ["doublet"], "ωB97M-V_⟨S²⟩": 0.755, "coordination_number": 5, "shape": "distorted square pyramidal", "bonds_to_the_centre": [{"donor": "O", "B3LYP-D4_lengths_Å": [1.706], "ωB97M-V_bond_orders": [1.7]}, {"donor": "OH", "B3LYP-D4_lengths_Å": [1.979, 1.979, 1.979, 1.979], "ωB97M-V_bond_orders": [0.65, 0.65, 0.65, 0.65]}], "ωB97M-V_charges_e": {"Mo": 1.82, "OH, on average": -0.53, "O": -0.7}, "ωB97M-V_spin_on_the_centre": 0.99, "most_positive_proton": {"on": "O", "ωB97M-V_charge_e": 0.385, "B3LYP-D4_bond_length_Å": 0.971}, "ωB97M-V_levels_eV": {"highest filled": -8.489, "lowest empty": 0.633}, "ωB97M-V_dipole_D": 1.46, "ωB97M-V_SMD_solvation_energy_kJ_per_mol": -274.1, "B3LYP-D4_zero_point_energy_kJ_per_mol": 145.7, "symmetry_number": 4, "searched": {"relaxations by the learned potential": 528, "constitutions ranked by DFT": 23, "forms that DFT began to relax": 13}, "its_clusters_with_outer_waters": [{"hydrogen_bonds_given_to_the_outer_waters": 4, "hydrogen_bonds_taken_from_them": 8, "ωB97M-V_charge_on_them_e": -0.32, "B3LYP-D4_bonds_to_the_centre_Å": {"O": [1.7], "OH": [1.962, 1.981, 1.996, 2.0]}, "ωB97M-V_chemical_potential_less_that_with_no_outer_waters_kJ_per_mol": 2.0}, {"hydrogen_bonds_given_to_the_outer_waters": 4, "hydrogen_bonds_taken_from_them": 8, "ωB97M-V_charge_on_them_e": -0.37, "B3LYP-D4_bonds_to_the_centre_Å": {"O": [1.692], "OH": [1.979, 1.994, 1.995, 1.996]}, "ωB97M-V_chemical_potential_less_that_with_no_outer_waters_kJ_per_mol": -3.8}, {"hydrogen_bonds_given_to_the_outer_waters": 4, "hydrogen_bonds_taken_from_them": 7, "ωB97M-V_charge_on_them_e": -0.32, "B3LYP-D4_bonds_to_the_centre_Å": {"O": [1.696], "OH": [1.966, 1.984, 1.996, 1.997]}, "ωB97M-V_chemical_potential_less_that_with_no_outer_waters_kJ_per_mol": -0.1}]}, {"species": "HF", "spin": "singlet", "most_positive_proton": {"on": "F", "ωB97M-V_charge_e": 0.511, "B3LYP-D4_bond_length_Å": 0.936}, "ωB97M-V_most_negative_donor's_charge_e": -0.51, "ωB97M-V_levels_eV": {"highest filled": -14.327, "lowest empty": 2.126}, "ωB97M-V_dipole_D": 2.17, "ωB97M-V_SMD_solvation_energy_kJ_per_mol": -17.9, "B3LYP-D4_zero_point_energy_kJ_per_mol": 23.4, "symmetry_number": 1, "searched": {"relaxations by the learned potential": 88, "constitutions ranked by DFT": 1, "forms that DFT began to relax": 1}, "its_clusters_with_outer_waters": [{"hydrogen_bonds_given_to_the_outer_waters": 1, "hydrogen_bonds_taken_from_them": 2, "ωB97M-V_charge_on_them_e": 0.17, "ωB97M-V_chemical_potential_less_that_with_no_outer_waters_kJ_per_mol": -12.1}, {"hydrogen_bonds_given_to_the_outer_waters": 1, "hydrogen_bonds_taken_from_them": 1, "ωB97M-V_charge_on_them_e": 0.16, "ωB97M-V_chemical_potential_less_that_with_no_outer_waters_kJ_per_mol": -9.1}, {"hydrogen_bonds_given_to_the_outer_waters": 1, "hydrogen_bonds_taken_from_them": 2, "ωB97M-V_charge_on_them_e": 0.17, "ωB97M-V_chemical_potential_less_that_with_no_outer_waters_kJ_per_mol": -8.6}]}, {"species": "[MoOF(OH)₃(H₂O)]⁻", "spin": "doublet", "spins_tried": ["doublet"], "ωB97M-V_⟨S²⟩": 0.755, "coordination_number": 6, "shape": "distorted octahedral", "opposite_each_other": ["F and OH", "H₂O and O", "OH and OH"], "bonds_to_the_centre": [{"donor": "F", "B3LYP-D4_lengths_Å": [1.983], "ωB97M-V_bond_orders": [0.5]}, {"donor": "O", "B3LYP-D4_lengths_Å": [1.698], "ωB97M-V_bond_orders": [1.78]}, {"donor": "OH", "B3LYP-D4_lengths_Å": [1.971, 1.983, 1.985], "ωB97M-V_bond_orders": [0.67, 0.64, 0.64]}, {"donor": "H₂O", "B3LYP-D4_lengths_Å": [2.629], "ωB97M-V_bond_orders": [0.1]}], "ωB97M-V_charges_e": {"Mo": 1.82, "F": -0.65, "OH, on average": -0.53, "O": -0.65, "H₂O": 0.06}, "ωB97M-V_spin_on_the_centre": 0.97, "most_positive_proton": {"on": "O", "ωB97M-V_charge_e": 0.416, "B3LYP-D4_bond_length_Å": 0.97}, "ωB97M-V_levels_eV": {"highest filled": -8.327, "lowest empty": 0.73}, "ωB97M-V_dipole_D": 9.54, "ωB97M-V_SMD_solvation_energy_kJ_per_mol": -327.6, "B3LYP-D4_zero_point_energy_kJ_per_mol": 177.5, "symmetry_number": 1, "searched": {"relaxations by the learned potential": 264, "constitutions ranked by DFT": 12, "forms that DFT began to relax": 15}, "other_forms": [{"form": "[MoOF(OH)₃]⁻", "spin": "doublet", "shape": "square pyramidal", "donors": {"F": 1, "OH": 3, "O": 1}, "free_energy_above_it_with_no_outer_waters_kJ_per_mol": {"ωB97M-V": -15.4, "PBE0-D3(BJ)": -21.0, "r²SCAN-D4": -15.8, "LC-ωPBE-D3(BJ)": -18.9}}], "B3LYP-D4_harmonic_wavenumbers_cm⁻¹": "17i 101 129 138 151 216 222 236 249 265 283 298 315 343 353 419 482 526 531 583 721 753 899 949 1573 3763 3772 3772 3781 3843", "B3LYP-D4_atoms_Å": "Mo 0.000 0.000 0.000; F 1.880 0.521 0.352; O -1.680 -0.975 0.333; O -0.388 1.037 -1.287; O -0.450 1.033 1.632; O 0.780 -1.604 -0.870; O 0.744 -1.552 1.987; H -1.806 -1.798 -0.164; H -1.344 0.857 1.966; H 0.169 -2.325 -1.087; H 0.034 -1.649 2.640; H 0.876 -2.446 1.634", "forms_compared_with_outer_waters": {"about": "Each is from its own search, and as DFT left it. Their free energies are by ωB97M-V and B3LYP-D4's vibrations, since the learned potential's were in doubt here.", "forms": [{"form": "[MoOF(OH)₃(H₂O)]⁻", "spin": "doublet", "shape": "octahedral", "donors": {"F": 1, "OH": 3, "O": 1, "H₂O": 1}, "free_energy_kJ_per_mol": 0}, {"form": "[MoOF(OH)₃]⁻", "spin": "doublet", "shape": "trigonal bipyramidal", "donors": {"F": 1, "OH": 3, "O": 1}, "free_energy_kJ_per_mol": 9}]}, "its_clusters_with_outer_waters": [{"hydrogen_bonds_given_to_the_outer_waters": 5, "hydrogen_bonds_taken_from_them": 5, "ωB97M-V_charge_on_them_e": -0.13, "B3LYP-D4_bonds_to_the_centre_Å": {"F": [2.002], "O": [1.696], "OH": [1.982, 1.998, 2.003], "H₂O": [2.38]}, "ωB97M-V_chemical_potential_less_that_with_no_outer_waters_kJ_per_mol": -3.7}], "the_first_cluster's_B3LYP-D4_atoms_Å": "Mo 0.000 0.000 0.000; F 1.954 0.429 0.067; O -1.742 -0.846 0.509; O -0.477 1.004 -1.280; O -0.161 1.217 1.557; O 0.515 -1.660 -0.986; O 0.742 -1.433 1.749; H -1.812 -1.780 0.222; H -1.047 1.342 1.958; H -0.153 -2.370 -0.957; H 0.569 -1.232 2.693; H 0.706 -2.408 1.658; O 0.252 -0.893 4.438; H -0.688 -0.948 4.155; H 0.492 0.067 4.374; O -4.530 2.375 1.311; H -5.422 2.195 1.645; H -4.358 1.668 0.636; O 3.831 -1.103 1.394; H 3.152 -0.509 1.010; H 3.505 -1.313 2.296; O -2.261 -0.990 3.170; H -2.073 -0.995 2.191; H -2.971 -1.634 3.309; O -1.489 -3.588 -0.133; H -0.726 -3.970 0.360; H -1.802 -4.283 -0.731; O -3.880 0.450 -0.498; H -4.569 -0.220 -0.613; H -3.098 -0.043 -0.127; O 2.743 -3.068 -0.349; H 1.980 -2.508 -0.655; H 3.223 -2.477 0.274; O -1.123 3.229 4.850; H -1.411 3.014 5.750; H -1.727 2.716 4.256; O -2.529 1.737 3.068; H -3.292 1.981 2.490; H -2.601 0.769 3.228; O 0.829 -4.174 1.222; H 1.101 -4.845 1.866; H 1.631 -3.958 0.677; O 3.006 -1.749 4.054; H 2.054 -1.588 4.212; H 3.125 -2.696 4.224; O 1.038 1.675 3.939; H 0.713 1.544 3.010; H 0.368 2.275 4.337"}], "run_times": ["a search by a learned potential (OrbMol-v2, with a cheap continuum), with single points by B3LYP-D4 in C-PCM water in PySCF, 3 runs (2 to 13 atoms): 18 to 96 s each on 8 vCPUs (AMD EPYC).", "relaxation of the likeliest forms by B3LYP-D4 in C-PCM water, in PySCF, 6 runs (10 to 13 atoms): 134 to 426 s each on 8 vCPUs (AMD EPYC, Intel Xeon).", "a search by a learned potential (OrbMol-v2, with a cheap continuum), with single points and forces by B3LYP-D4 in C-PCM water in PySCF, 2 runs (12 to 13 atoms): 143 to 222 s each on 8 vCPUs (AMD EPYC).", "a search by a learned potential (OrbMol-v2, with a cheap continuum and a closed-shell stand-in for the centre), with single points and forces by B3LYP-D4 in C-PCM water in PySCF, 3 runs (12 to 13 atoms): 148 to 178 s each on 8 vCPUs (AMD EPYC).", "relaxation of the likeliest forms by B3LYP-D4 in C-PCM water, in PySCF, 2 runs (2 to 3 atoms): 16 to 17 s each on 4 vCPUs (AMD EPYC).", "vibrations by B3LYP-D4 in C-PCM water, in PySCF, 4 runs (2 to 10 atoms): 5 to 320 s each on 4 vCPUs (AMD EPYC).", "def2-TZVPD single points in PySCF, in four functionals in SMD water, and in ωB97M-V also in C-PCM and a vacuum, 9 runs (2 to 12 atoms): 9 to 392 s each on 4 vCPUs (AMD EPYC).", "a search for forms with more bound waters by a learned potential (OrbMol-v2, with a cheap continuum), with single points by B3LYP-D4 in C-PCM water in PySCF (13 atoms): 40 s on 8 vCPUs (AMD EPYC).", "a search of outer waters by a learned potential (OrbMol-v2, with a cheap continuum), 8 runs (38 to 48 atoms): 374 to 1,107 s each on 32 vCPUs (AMD EPYC, Intel Xeon).", "relaxation with outer waters by B3LYP-D4 in C-PCM water, in PySCF, 13 runs (38 to 48 atoms): 313 to 1,951 s each on 16 vCPUs (AMD EPYC, Intel Xeon).", "a search of outer waters by a learned potential (OrbMol-v2, with a cheap continuum), with a closed-shell stand-in for the centre, 5 runs (45 to 48 atoms): 525 to 1,545 s each on 32 vCPUs (AMD EPYC, Intel Xeon).", "def2-TZVPD single points in PySCF, in three functionals in SMD water, 5 runs (45 to 48 atoms): 976 to 1,410 s each on 16 vCPUs (AMD EPYC, Intel Xeon).", "vibrations with outer waters by B3LYP-D4 in C-PCM water, in PySCF, 13 runs (38 to 48 atoms): 856 to 3,273 s each on 32 vCPUs (AMD EPYC, Intel Xeon).", "def2-TZVPD single points in PySCF, in three functionals in SMD water, 3 runs (38 atoms): 551 to 857 s each on 8 vCPUs (AMD EPYC, Intel Xeon).", "vibrations by B3LYP-D4 in C-PCM water, in PySCF (12 atoms): 117 s on 16 vCPUs (AMD EPYC)."]}